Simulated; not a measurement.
{"material": "amorphous In₇₁Ga₁₉Si₁₀ oxide", "nominal_atomic_percent": {"Ga": 7.45, "In": 27.84, "O": 60.78, "Si": 3.92}, "how_its_cells_were_made": "The learned potential PET-MAD-S 1.6 cooled 6 melts of about 100 atoms (starting temperature 3000 to 3600 K) at 65 to 80 K/ps, with its pressure corrected to DFT's, to 45% of their starting temperature, and then to 300 K in a few ps. VASP, in r²SCAN+rVV10 without spin, then relaxed each glass's atoms and volume at 0 K. Springs kept the hot anions from pairing. So fast a quench leaves more disorder than a real glass has, and the composition may really crystallise or unmix.", "cells": 6, "density": {"method": "The volume that VASP's r²SCAN+rVV10 gave after the learned potential's quench.", "known_error": "It was 4% from the measured density (root mean square) in 45 oxide glasses and dense films.", "g_per_cm3": 6.22}, "thermal_conductivity": {"method": "Calculated by the harmonic theory of Allen and Feldman, in r²SCAN+rVV10 without spin, by our plane-wave PAW DFT code. That relaxed each cell's atoms again at its volume, to 0.003 eV/Å, and found its force constants by perturbation theory, at 500 eV and Γ. They were interpolated to 4×4×4 wavevectors, with the long-ranged forces of the Born charges. A mode's diffusivity sums its couplings to the others by the heat flux, and we gave that sum's delta function a Gaussian's standard deviation of 1 to 1.1 meV, which is four spacings of the lower half of the modes. The modes have Bose–Einstein statistics, and the structure is frozen at every temperature. Anharmonicity, the long free paths of sound waves, any electrons' heat and a film's interfaces are left out.", "known_error": "It usually reads low, and it failed its check on films. For about 55 bulk oxide glasses at room temperature, it gave a median 0.8 of the measured value, and 0.65 to 1.1 for eight in ten. About a quarter of those were measured as diffusivities, which we multiplied by our own heat capacities. For 19 oxide and nitride films the median was 0.8 too, but that range was 0.5 to 1.6, and it predicted the changes between one laboratory's films no better than assuming none. In–Zn and In–Ga–Zn oxides read 0.45 to 0.75, and no oxide of Hf or Zr could be checked. Other temperatures are nearly unchecked, and the cold values can be much lower still, as Si₃N₄'s was at 100 K.", "numerical_tests": "In tests on three to fourteen oxide cells each, other k-points, a higher cutoff or HSE06 moved the value at 300 K by under 2%. Twice the atoms moved Al₂O₃'s by 2%, and SiO₂'s by −1 ± 8%. VASP's force constants, with our own sum, agreed within 3% in two cells.", "at_300_k_w_per_m_k": 0.732, "its_standard_error_over_the_cells": 0.007, "by_cell_at_300_k_w_per_m_k": {"1": 0.703, "2": 0.741, "3": 0.749, "4": 0.744, "5": 0.732, "6": 0.724}, "thermal_diffusivity_at_300_k_mm2_per_s": 0.297, "by_temperature_w_per_m_k": {"100 K": 0.422, "150 K": 0.548, "200 K": 0.634, "250 K": 0.692, "300 K": 0.732, "400 K": 0.781, "500 K": 0.807, "600 K": 0.822}}, "minimum_thermal_conductivity": {"method": "Cahill and Pohl's formula, for comparison, with the speeds of sound from Voigt's averages of VASP's r²SCAN+rVV10 elastic constants. For those a learned potential proposed how the ions follow a strain.", "known_error": "For about 75 oxides and nitrides, the value at 300 K was a median 1.0 times the measured one, and 0.7 to 1.6 for eight in ten. Such cells' Young's moduli average about a fifth under the measured ones, so the speeds are probably a tenth low.", "longitudinal_and_transverse_speeds_km_per_s": [5.07, 2.56], "at_300_k_w_per_m_k": 0.93, "at_high_temperature_w_per_m_k": 1.0}, "thermodynamics": {"method": "Our harmonic sums over the same r²SCAN+rVV10 modes of our DFT code, at constant volume.", "known_error": "They weren't checked against measurements. They leave out anharmonicity, expansion, the glass transition and the configurational entropy.", "heat_capacity_j_per_g_k": {"100 K": 0.176, "150 K": 0.255, "200 K": 0.316, "250 K": 0.362, "300 K": 0.396, "400 K": 0.44, "500 K": 0.465, "600 K": 0.48}, "vibrational_entropy_at_300_k_j_per_k_and_mole_of_atoms": 20.9, "zero_point_energy_mev_per_atom": 67.1}, "vibrations": {"method": "Our sums over the same harmonic r²SCAN+rVV10 modes and Allen–Feldman diffusivities of our DFT code, with the cells pooled. A participation ratio is 1 where all atoms share a mode's energy equally.", "known_error": "They weren't checked against measurements. In four cells of various glasses, VASP's wavenumbers agreed within about 5 cm⁻¹ (root mean square). So small a cell describes the lowest band poorly, and overstates a localised mode's participation ratio.", "columns": ["per cent of the modes", "their mean diffusivity in mm²/s", "per cent of the conductivity at 300 K", "their mean participation ratio at Γ", "per cent of the infrared intensity at Γ, by the Born charges of every cell"], "by_wavenumber_per_cm": {"0 to 100": [10.6, 0.533, 24.8, 0.25, 1.4], "100 to 200": [21.0, 0.38, 33.9, 0.34, 6.9], "200 to 300": [15.5, 0.237, 14.5, 0.36, 12.8], "300 to 400": [12.6, 0.206, 9.2, 0.29, 16.6], "400 to 500": [11.9, 0.23, 8.3, 0.25, 23.8], "500 to 600": [12.4, 0.213, 6.8, 0.24, 14.3], "600 to 700": [7.8, 0.121, 2.0, 0.12, 7.1], "700 to 800": [3.0, 0.036, 0.2, 0.04, 3.1], "800 to 900": [2.5, 0.034, 0.1, 0.05, 6.2], "900 to 1000": [2.1, 0.061, 0.1, 0.05, 6.2], "1000 to 1100": [0.4, 0.044, 0.0, 0.04, 1.6]}}, "dielectric_response": {"method": "Perturbation theory in r²SCAN+rVV10 by our DFT code, on a shifted 2×2×2 mesh, with the ions' part from the harmonic modes at Γ. One soft mode can dominate that part in a cell, so these are medians over every cell.", "known_error": "These weren't themselves checked against measurements. In 356 oxide cells both constants were a median 2% above those of a method in VASP, whose static constant erred by about 25% against measured oxides. That one was 1.6 to 1.8 times too high for five of nine films with much La or Zr, and only 0.4 to 0.6 of the four highest measured constants, those of Nb₂O₅, SrTa₂O₆, LaLuO₃ and a bismuth borate.", "electronic_dielectric_constant": 4.11, "static_dielectric_constant": 14.1, "mean_born_charges_e": {"Ga": 2.95, "In": 3.26, "O": -2.07, "Si": 3.29}}, "run_times": ["r²SCAN+rVV10 relaxation, perturbation theory with a field and Allen–Feldman sums in our DFT code, 6 runs (97 to 102 atoms): 588 to 737 s each on 16 vCPUs (AMD EPYC)."]}